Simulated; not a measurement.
{"material": "amorphous SiO₂/largely crystalline HfO₂ with an oxide layer of 50% Ge and 50% Ti", "family": "dipole layers between amorphous silica and largely crystalline hafnia", "design": {"dopant": "Ge", "codopant": "Ti", "share": 50}, "added_cations_1e14_per_cm2": {"Ge": 3.63, "Ti": 3.63}, "method": "Learned potentials made this structure. NEP89 quenched the two films, and PET-MAD relaxed them, and then, with every mass set to 25 u, melted the middle of the stack at 5000 K, held it at 3200 K for 4.5 ps, cooled it to 1400 K in 9 ps and then to 100 K, and relaxed it. r²SCAN at 500 eV (PAW, Γ point, dipole correction) then relaxed it for up to 12 steps, towards 0.12 eV/Å. Atoms tagged 0 stayed where the potentials put them, and those tagged 2 moved as one body. The undoped stacks' and crystalline oxides' values were calculated beforehand in the DFT code, with the same PAW files. A threshold shift is the vacuum step of a blank, which is the same stack with a layer of HfO₂, less this stack's.", "check_against_measurements": "This method missed its check: for six elements, differences between mean shifts were 0.32 V off, where 0.25 was allowed and predicting no change gives 0.44. That supports a large change's direction, and not its size. The other quantities are unchecked. No measured shift was compared for Ge. Measured with Ti alone, in other stacks: about +0.25 V for 1 nm of its oxide (Maeng et al., Applied Physics Letters 96, 082905, 2010).", "limits": "There is no silicon channel, gate metal or fixed charge, and the layer was put at the interface by hand. The potentials have no explicit long-range electrostatics. PET-MAD's energies favour large dipoles more than r²SCAN's do, so it probably exaggerates differences between layers. The slab's free faces can set its gap. The melt's height is fixed by an assumed volume for each oxide, which the added thickness mostly repeats.", "note": "This is one small glass. Its step scatters from glass to glass by 0.6 to 1.2 V, depending on the layer, so only the mean of many is a prediction. A state's shares are as the DFT code divides it among the atoms, and another division would give other shares.", "zero_of_the_shifts": "The blank only adds HfO₂ to HfO₂, which should shift nothing, yet its vacuum step lies 0.26 ± 0.05 V from that of the stack with no layer, for an unknown cause. So the zero of these shifts is unsure by about that much, and those from the blank were mostly more negative than the measured ones. This layer's mean shift is negative from the blank and positive from the stack with no layer, so the calculation doesn't show which way it moves a threshold.", "threshold_shift_of_all_cells_V": {"mean": -0.12, "standard_error": 0.07, "cells": 124, "mean_from_the_stack_with_no_layer": 0.134}, "r2SCAN": {"vacuum_step_hafnia_less_silica_eV": -1.417, "slab_gap_eV": 3.104, "highest_filled_state_shares": {"O": 0.96, "Si": 0.0, "Hf": 0.04, "Ti": 0.0, "Ge": 0.0}, "lowest_empty_state_shares": {"O": 0.2, "Si": 0.0, "Hf": 0.03, "Ti": 0.76, "Ge": 0.0}, "threshold_shift_V": 0.326, "largest_force_left_eV_per_angstrom": 0.102, "dopants": {"Ge": {"effective_coordination_number": 4.22, "oxygen_bond_angstrom": 1.775, "share_of_its_oxygens_on_Si": 0.13, "share_of_its_oxygens_on_Hf": 0.47}, "Ti": {"effective_coordination_number": 4.21, "oxygen_bond_angstrom": 1.866, "share_of_its_oxygens_on_Si": 0.0, "share_of_its_oxygens_on_Hf": 0.67}}, "Si_O_Si_bridges": 47, "oxygens_on_one_Si": 2, "O_O_bonds": 0}, "structure_from_the_learned_potentials": {"cell_angstrom": [10.5, 10.5, 29.0], "elements": "O O O Si O O Si Si O O O O O O Si O O Si Si O O O Si O O Si Si Si Si O O O Si Si O O O O O O O O O Si O Si O O O O O O Si Si Si O Si O Si O Si O O Si O Si Si O O O O O O O Hf Hf O O O Hf O O O Hf O Hf Hf O O O O Hf O Hf O O Hf O Hf O Hf O O Hf O Hf O O O O O O Hf O O O O Hf Hf Hf O O O O O Hf O Hf O O O Hf Hf Hf O O Hf O Hf O O O O O Ti O Ge O O Ti O O O Ge O O Ge O Ge O O O O O Ti O O Ti", "tags": "010101000100110001111001111100000010100001110011001100111000000011110011212111122111122221111111211112222122122221112211222111121211211221221121111111111111111111111111", "positions_angstrom": [[1.491, 1.993, 8.734], [2.832, 4.156, 10.308], [9.067, 2.102, 5.228], [4.568, 9.224, 11.662], [9.126, 8.83, 7.386], [2.448, 5.745, 12.226], [10.117, 4.784, 8.11], [3.852, 3.66, 6.397], [1.049, 8.034, 7.452], [4.695, 8.776, 10.115], [8.272, 7.332, 5.385], [5.706, 0.946, 7.955], [7.347, 2.146, 9.638], [0.37, 10.102, 9.015], [5.2, 6.271, 7.012], [8.322, 10.027, 5.19], [3.523, 3.583, 7.957], [0.698, 0.99, 9.777], [3.246, 4.335, 11.901], [0.293, 4.107, 12.176], [8.758, 8.848, 11.619], [2.605, 4.09, 5.485], [10.39, 8.672, 8.388], [1.652, 0.778, 11.098], [9.182, 6.202, 11.567], [8.372, 2.08, 10.894], [7.498, 9.832, 11.322], [9.614, 4.681, 11.214], [1.323, 4.971, 5.859], [8.034, 4.657, 5.582], [4.728, 7.453, 6.006], [4.507, 6.543, 8.459], [7.152, 0.854, 8.706], [3.943, 8.838, 6.302], [2.555, 7.35, 10.018], [4.949, 4.838, 6.307], [10.156, 4.672, 9.692], [9.481, 3.463, 7.406], [6.614, 1.457, 5.509], [8.233, 0.871, 7.487], [0.058, 4.29, 5.12], [7.279, 10.042, 9.702], [0.971, 3.216, 14.95], [3.803, 7.862, 9.109], [1.112, 4.947, 7.487], [1.286, 8.006, 5.84], [9.83, 1.645, 10.333], [3.76, 1.822, 10.018], [4.82, 10.1, 5.875], [6.773, 6.34, 7.273], [8.388, 3.622, 11.406], [10.012, 7.712, 9.615], [9.26, 3.594, 5.789], [5.319, 1.043, 6.365], [2.842, 2.912, 9.22], [4.073, 0.228, 12.038], [3.124, 1.402, 11.46], [9.29, 6.03, 7.47], [9.034, 8.709, 5.761], [0.013, 8.662, 5.112], [8.076, 6.075, 6.389], [2.578, 8.879, 5.451], [1.52, 6.485, 5.362], [8.101, 0.973, 5.864], [6.169, 9.19, 12.123], [2.303, 7.254, 11.64], [9.806, 7.664, 11.217], [0.782, 7.795, 11.913], [3.565, 8.89, 7.881], [4.25, 2.17, 5.969], [3.014, 2.753, 12.395], [7.802, 0.857, 11.852], [6.889, 5.351, 23.182], [9.903, 3.999, 18.759], [4.177, 5.588, 23.282], [3.569, 8.246, 19.503], [3.715, 4.592, 15.194], [9.272, 2.186, 13.556], [8.181, 7.642, 18.971], [4.294, 1.685, 23.321], [8.201, 0.236, 23.324], [3.357, 1.101, 19.026], [7.858, 3.981, 20.242], [9.758, 8.865, 19.648], [0.94, 10.141, 19.883], [6.959, 7.278, 22.496], [1.395, 3.544, 21.713], [5.256, 7.301, 23.715], [10.475, 3.468, 23.301], [6.893, 10.398, 14.557], [9.416, 10.493, 15.514], [0.38, 3.393, 16.904], [2.067, 7.766, 15.647], [1.701, 0.51, 18.098], [8.318, 1.283, 20.953], [4.718, 4.718, 12.606], [9.552, 9.058, 23.117], [2.886, 6.742, 20.63], [3.721, 5.079, 19.639], [7.219, 8.51, 16.456], [8.965, 2.302, 19.334], [8.018, 8.036, 23.888], [8.304, 6.161, 21.351], [9.167, 5.088, 22.876], [5.684, 1.935, 21.888], [5.221, 1.737, 18.88], [2.708, 2.095, 22.24], [4.887, 5.375, 21.467], [1.919, 0.167, 16.101], [2.323, 5.001, 22.719], [2.972, 10.477, 23.481], [8.476, 8.992, 21.407], [6.379, 3.857, 21.734], [5.106, 7.083, 14.427], [3.293, 9.464, 21.131], [2.247, 3.978, 19.957], [10.25, 6.748, 23.361], [4.167, 8.915, 22.951], [6.687, 9.16, 18.377], [7.056, 3.576, 16.725], [4.624, 3.635, 23.796], [5.485, 10.496, 23.442], [8.012, 3.275, 22.78], [7.278, 2.303, 18.287], [0.162, 7.058, 19.499], [8.919, 5.667, 19.441], [5.138, 3.544, 19.838], [9.378, 1.78, 22.658], [8.928, 2.776, 16.154], [0.199, 0.33, 23.269], [5.344, 7.824, 18.953], [8.391, 6.186, 15.478], [6.821, 0.095, 21.816], [1.23, 7.085, 17.33], [0.266, 9.055, 17.73], [2.87, 7.328, 23.177], [1.681, 0.199, 21.748], [6.553, 4.929, 15.125], [1.287, 6.806, 21.97], [5.792, 8.749, 21.548], [0.28, 1.903, 21.11], [0.032, 5.123, 21.299], [0.829, 8.774, 22.084], [6.15, 0.133, 19.77], [2.95, 9.26, 15.946], [3.461, 8.215, 12.318], [3.666, 3.063, 16.05], [4.635, 9.547, 15.156], [0.048, 1.659, 18.12], [6.385, 8.47, 14.659], [4.087, 1.65, 15.109], [7.725, 7.49, 14.103], [5.657, 0.289, 17.266], [5.032, 5.342, 14.263], [2.317, 2.783, 17.133], [9.368, 4.984, 14.371], [10.294, 3.622, 13.787], [0.574, 5.346, 16.889], [5.517, 0.659, 15.5], [9.75, 7.5, 16.13], [2.989, 6.411, 18.212], [8.569, 10.065, 18.381], [6.671, 2.129, 15.324], [2.857, 9.106, 17.855], [8.394, 1.382, 14.886], [7.978, 5.308, 17.369], [5.028, 3.189, 17.227], [9.208, 9.179, 16.684]]}, "structure_after_r2SCAN": {"cell_angstrom": [10.5, 10.5, 29.0], "elements": "O O O Si O O Si Si O O O O O O Si O O Si Si O O O Si O O Si Si Si Si O O O Si Si O O O O O O O O O Si O Si O O O O O O Si Si Si O Si O Si O Si O O Si O Si Si O O O O O O O Hf Hf O O O Hf O O O Hf O Hf Hf O O O O Hf O Hf O O Hf O Hf O Hf O O Hf O Hf O O O O O O Hf O O O O Hf Hf Hf O O O O O Hf O Hf O O O Hf Hf Hf O O Hf O Hf O O O O O Ti O Ge O O Ti O O O Ge O O Ge O Ge O O O O O Ti O O Ti", "tags": "010101000100110001111001111100000010100001110011001100111000000011110011212111122111122221111111211112222122122221112211222111121211211221221121111111111111111111111111", "positions_angstrom": [[1.491, 1.993, 8.734], [2.812, 4.139, 10.286], [9.067, 2.102, 5.228], [4.572, 9.187, 11.66], [9.126, 8.83, 7.386], [2.48, 5.714, 12.217], [10.117, 4.784, 8.11], [3.852, 3.66, 6.397], [1.049, 8.034, 7.452], [4.69, 8.754, 10.113], [8.272, 7.332, 5.385], [5.706, 0.946, 7.955], [7.359, 2.132, 9.654], [0.377, 10.097, 9.0], [5.2, 6.271, 7.012], [8.322, 10.027, 5.19], [3.523, 3.583, 7.957], [0.703, 0.977, 9.769], [3.246, 4.293, 11.864], [0.352, 4.068, 12.095], [8.771, 8.828, 11.604], [2.605, 4.09, 5.485], [10.39, 8.672, 8.388], [1.671, 0.738, 11.072], [9.208, 6.172, 11.554], [8.381, 2.042, 10.918], [7.496, 9.788, 11.294], [9.623, 4.65, 11.208], [1.323, 4.971, 5.859], [8.034, 4.657, 5.582], [4.728, 7.453, 6.006], [4.507, 6.543, 8.459], [7.152, 0.854, 8.706], [3.943, 8.838, 6.302], [2.552, 7.341, 10.022], [4.949, 4.838, 6.307], [10.134, 4.648, 9.682], [9.481, 3.463, 7.406], [6.614, 1.457, 5.509], [8.233, 0.871, 7.487], [0.058, 4.29, 5.12], [7.277, 10.021, 9.681], [1.137, 2.995, 14.743], [3.795, 7.854, 9.105], [1.112, 4.947, 7.487], [1.286, 8.006, 5.84], [9.826, 1.603, 10.332], [3.767, 1.811, 9.998], [4.82, 10.1, 5.875], [6.773, 6.34, 7.273], [8.41, 3.581, 11.444], [10.026, 7.706, 9.613], [9.26, 3.594, 5.789], [5.319, 1.043, 6.365], [2.84, 2.897, 9.207], [4.11, 0.203, 11.999], [3.139, 1.368, 11.437], [9.29, 6.03, 7.47], [9.034, 8.709, 5.761], [0.013, 8.662, 5.112], [8.076, 6.075, 6.389], [2.578, 8.879, 5.451], [1.52, 6.485, 5.362], [8.101, 0.973, 5.864], [6.185, 9.096, 12.092], [2.309, 7.222, 11.643], [9.821, 7.637, 11.213], [0.79, 7.762, 11.922], [3.565, 8.89, 7.881], [4.25, 2.17, 5.969], [3.004, 2.718, 12.365], [7.76, 0.811, 11.845], [7.06, 4.937, 22.89], [10.084, 3.568, 18.505], [4.348, 5.174, 22.99], [3.778, 7.852, 19.204], [3.797, 4.312, 15.082], [9.521, 1.899, 13.319], [8.404, 7.272, 18.669], [4.464, 1.271, 23.029], [8.372, -0.178, 23.032], [3.567, 0.663, 18.742], [8.055, 3.557, 19.97], [9.964, 8.47, 19.386], [1.143, 9.75, 19.583], [7.129, 6.864, 22.203], [1.566, 3.13, 21.421], [5.426, 6.887, 23.423], [10.646, 3.054, 23.009], [7.168, 10.056, 14.404], [9.677, 10.141, 15.233], [0.588, 3.028, 16.7], [2.246, 7.378, 15.325], [1.919, 0.105, 17.785], [8.49, 0.853, 20.664], [4.75, 4.631, 12.5], [9.722, 8.644, 22.825], [3.091, 6.357, 20.348], [3.908, 4.685, 19.361], [7.419, 8.05, 16.16], [9.154, 1.862, 19.051], [8.188, 7.622, 23.596], [8.475, 5.747, 21.059], [9.338, 4.674, 22.584], [5.855, 1.521, 21.596], [5.423, 1.324, 18.606], [2.878, 1.68, 21.948], [5.058, 4.961, 21.175], [2.156, -0.243, 15.783], [2.494, 4.586, 22.427], [3.142, 10.063, 23.189], [8.647, 8.578, 21.114], [6.55, 3.442, 21.442], [5.168, 6.844, 14.416], [3.467, 9.058, 20.84], [2.428, 3.592, 19.67], [10.421, 6.334, 23.069], [4.337, 8.501, 22.659], [6.905, 8.752, 18.084], [7.251, 3.208, 16.476], [4.795, 3.221, 23.504], [5.656, 10.082, 23.15], [8.183, 2.861, 22.488], [7.459, 1.901, 18.008], [0.366, 6.681, 19.309], [9.138, 5.247, 19.183], [5.322, 3.134, 19.566], [9.549, 1.366, 22.366], [9.145, 2.371, 15.941], [0.37, -0.084, 22.977], [5.558, 7.43, 18.658], [8.419, 5.945, 15.337], [6.992, -0.319, 21.524], [1.461, 6.729, 17.029], [0.49, 8.658, 17.454], [3.041, 6.914, 22.885], [1.851, -0.216, 21.456], [6.608, 4.643, 15.006], [1.458, 6.392, 21.678], [5.962, 8.335, 21.256], [0.437, 1.501, 20.811], [0.197, 4.701, 21.003], [1.0, 8.36, 21.792], [6.345, -0.295, 19.471], [3.185, 8.858, 15.601], [3.461, 8.19, 12.328], [3.847, 2.725, 15.817], [4.823, 9.316, 14.763], [0.262, 1.244, 17.843], [6.536, 8.178, 14.383], [4.316, 1.388, 14.807], [7.751, 7.087, 13.789], [5.85, -0.082, 16.96], [5.1, 5.115, 14.184], [2.508, 2.349, 16.881], [9.356, 4.628, 14.315], [10.404, 3.401, 13.649], [0.768, 4.986, 16.74], [5.728, 0.367, 15.209], [9.935, 7.142, 15.833], [3.197, 6.055, 17.939], [8.778, 9.686, 18.076], [6.901, 1.82, 15.019], [3.077, 8.693, 17.524], [8.642, 1.054, 14.645], [8.143, 4.934, 17.173], [5.226, 2.809, 16.974], [9.453, 8.83, 16.399]]}, "run_times": ["melt and quench of 2 cells with the learned potential PET-MAD, 64 runs (168 atoms): 2,103 to 5,665 s each on 4 vCPUs (AMD EPYC, Intel Xeon).", "r²SCAN relaxation, 126 runs (168 atoms): 106 to 608 s each on 16 vCPUs (AMD EPYC, Intel Xeon).", "HSE06 single point, 4 runs (168 atoms): 455 to 755 s each on 16 vCPUs (AMD EPYC)."]}